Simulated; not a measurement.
{"material": "amorphous SiO₂/largely crystalline HfO₂ with an oxide layer of 50% Mg and 50% Sr, at 10.9×10¹⁴ cations/cm²", "family": "thinner and thicker dipole layers between amorphous silica and largely crystalline hafnia", "design": {"dopant": "Mg", "codopant": "Sr", "share": 50, "cations": 12}, "added_cations_1e14_per_cm2": {"Mg": 5.44, "Sr": 5.44}, "method": "Learned potentials made this structure. NEP89 quenched the two films, and PET-MAD relaxed them, and then, with every mass set to 25 u, melted the middle of the stack at 5000 K, held it at 3200 K for 4.5 ps, cooled it to 1400 K in 9 ps and then to 100 K, and relaxed it. r²SCAN at 500 eV (PAW, Γ point, dipole correction) then relaxed it for up to 12 steps, towards 0.12 eV/Å. Atoms tagged 0 stayed where the potentials put them, and those tagged 2 moved as one body. The undoped stacks' and crystalline oxides' values were calculated beforehand in the DFT code, with the same PAW files. A threshold shift is the vacuum step of a blank, which is the same stack with a layer of HfO₂, less this stack's. The blank's layer has as many cations as this one. What HSE06 adds to the blank is taken from a blank with eight. No cell was tested for whether bonds still join the silica to the hafnia.", "check_against_measurements": "At this dose the method failed its check. With La, Al and Y, mean shifts from the blank were 0.37 V off, where predicting no shift gives 0.29, though the three came out in the measured order. From the stack with no layer, which wasn't the check's zero, they were 0.20 V off. The measured values were interpolated or scaled from other doses, and the other elements and quantities are unchecked at this one. Measured with Mg alone, in other stacks: −0.2 V (Ritzenthaler et al., ICICDT 2015) and −0.5 V (Sato et al., VLSI Symposium 2008), both at unknown doses. Measured with Sr alone, in other stacks: the most negative of five caps of unknown dose (Kirsch et al., Applied Physics Letters, 2008), whose shifts were 0.25 to 0.6 V in size (Sivasubramani et al., VLSI Symposium 2007).", "limits": "There is no silicon channel, gate metal or fixed charge, and the layer was put at the interface by hand. The potentials have no explicit long-range electrostatics. PET-MAD's energies favour large dipoles more than r²SCAN's do, so it probably exaggerates differences between layers. The slab's free faces can set its gap. The melt's height is fixed by an assumed volume for each oxide, which the added thickness mostly repeats.", "note": "This is one small glass. Its step scatters from glass to glass by 0.6 to 1.2 V, depending on the layer, so only the mean of many is a prediction. A state's shares are as the DFT code divides it among the atoms, and another division would give other shares.", "zero_of_the_shifts": "The blank only adds HfO₂ to HfO₂, which should shift nothing, yet its vacuum step lies 0.41 ± 0.05 V from that of the stack with no layer, for an unknown cause. So the zero of these shifts is unsure by about that much, and those from the blank were mostly more negative than the measured ones.", "threshold_shift_of_all_cells_V": {"mean": -1.234, "standard_error": 0.091, "cells": 128, "mean_from_the_stack_with_no_layer": -0.824}, "r2SCAN": {"vacuum_step_hafnia_less_silica_eV": -0.216, "slab_gap_eV": 3.847, "highest_filled_state_shares": {"Si": 0.0, "O": 0.92, "Hf": 0.01, "Sr": 0.06, "Mg": 0.01}, "lowest_empty_state_shares": {"Si": 0.19, "O": 0.63, "Hf": 0.08, "Sr": 0.07, "Mg": 0.03}, "threshold_shift_V": -1.047, "largest_force_left_eV_per_angstrom": 0.187, "dopants": {"Mg": {"effective_coordination_number": 4.21, "oxygen_bond_angstrom": 2.031, "share_of_its_oxygens_on_Si": 0.41, "share_of_its_oxygens_on_Hf": 0.64}, "Sr": {"effective_coordination_number": 5.32, "oxygen_bond_angstrom": 2.554, "share_of_its_oxygens_on_Si": 0.64, "share_of_its_oxygens_on_Hf": 0.43}}, "Si_O_Si_bridges": 39, "oxygens_on_one_Si": 18, "O_O_bonds": 0}, "structure_from_the_learned_potentials": {"cell_angstrom": [10.5, 10.5, 30.0], "elements": "Si Si O O Si O Si O Si Si O O O O O O Si O O Si O O Si O O O O O Si O O O O Si O O Si Si O O Si O Si Si O O Si Si O O O O O O Si O O O O O O O Si O O Si O Si Si O O Si O O O Hf Hf O Hf Hf O Hf Hf O O O O O O Hf O O O O O O O O O Hf Hf O O O Hf Hf O O O Hf O O O O Hf O Hf O O Hf Hf O Hf Hf Hf Hf O O O O O Hf O Hf O O O O O Hf O O O Hf O Sr Mg Mg Mg O O O Mg Sr Sr O Mg Sr O O Sr O Sr O O O Mg O", "tags": "101011110001111000100001101100000001100111100011101010011100011000010001112212221112122122111221222121121112122221211122121121211122221121211122111111111111111111111111", "positions_angstrom": [[1.18, 0.117, 16.489], [3.743, 7.962, 6.431], [0.451, 8.146, 14.267], [6.683, 7.696, 8.326], [1.666, 9.161, 13.928], [1.001, 7.516, 9.894], [7.114, 8.445, 11.114], [2.761, 5.681, 9.565], [7.82, 4.75, 7.484], [2.595, 2.684, 7.76], [5.491, 1.182, 6.597], [3.491, 5.19, 20.512], [6.689, 5.602, 17.5], [6.925, 8.724, 12.674], [6.355, 9.702, 10.332], [7.615, 5.301, 9.002], [2.109, 6.927, 8.74], [10.08, 1.79, 8.597], [6.316, 7.012, 10.718], [6.416, 6.373, 9.21], [4.412, 10.348, 8.559], [3.906, 3.559, 8.079], [4.159, 0.345, 7.023], [9.288, 0.306, 12.506], [8.358, 6.812, 15.798], [9.396, 4.462, 7.32], [6.178, 2.864, 12.387], [4.585, 1.254, 10.964], [6.806, 7.455, 6.714], [1.114, 6.364, 7.608], [6.284, 1.548, 9.094], [2.072, 2.208, 9.196], [2.573, 7.153, 5.579], [4.028, 4.717, 9.2], [5.128, 5.672, 8.548], [0.115, 3.896, 10.323], [10.057, 8.4, 9.835], [6.64, 1.864, 7.528], [7.368, 5.939, 6.458], [4.691, 1.684, 15.741], [3.694, 4.295, 14.074], [1.594, 1.704, 16.751], [0.139, 0.098, 11.678], [9.496, 8.738, 6.786], [3.752, 9.564, 6.131], [1.523, 3.654, 7.087], [6.506, 4.015, 17.676], [0.55, 2.463, 9.797], [4.465, 3.972, 10.583], [0.493, 5.216, 5.391], [5.636, 7.483, 16.068], [6.892, 3.44, 7.251], [2.986, 5.535, 13.346], [9.544, 8.254, 8.347], [1.056, 6.641, 6.016], [8.72, 8.066, 10.746], [1.352, 9.853, 12.443], [10.482, 9.881, 10.227], [3.296, 7.754, 7.995], [2.926, 1.389, 6.87], [8.011, 1.134, 7.131], [0.553, 1.624, 11.245], [4.748, 2.758, 11.695], [10.473, 7.84, 5.834], [5.292, 7.533, 6.098], [9.605, 1.288, 7.103], [10.063, 10.273, 6.721], [5.372, 0.407, 9.797], [0.107, 3.94, 6.383], [7.954, 8.522, 6.244], [10.096, 2.412, 5.994], [7.041, 7.019, 16.741], [8.458, 10.28, 19.8], [7.091, 0.503, 17.607], [1.954, 3.926, 22.792], [8.673, 0.424, 24.174], [4.122, 0.737, 20.462], [4.672, 7.43, 22.599], [3.426, 0.427, 24.184], [6.087, 2.176, 23.073], [8.699, 6.238, 19.98], [3.57, 2.422, 17.117], [0.144, 3.144, 17.703], [9.924, 3.929, 22.588], [0.841, 0.544, 18.984], [9.923, 0.428, 22.592], [4.722, 2.18, 24.55], [3.228, 9.314, 20.297], [4.672, 0.43, 22.596], [0.84, 5.677, 23.074], [5.864, 1.867, 20.75], [10.153, 4.088, 19.569], [8.592, 2.242, 20.85], [9.921, 7.428, 22.589], [1.953, 7.429, 22.794], [10.063, 10.328, 16.627], [9.971, 2.179, 24.548], [7.531, 9.178, 24.598], [7.53, 5.672, 24.603], [1.487, 9.164, 19.122], [6.087, 9.177, 23.076], [4.219, 0.977, 18.465], [7.089, 3.15, 16.468], [2.28, 2.177, 24.609], [6.817, 7.366, 20.035], [8.359, 1.308, 16.181], [0.949, 5.694, 20.944], [2.281, 9.177, 24.608], [6.182, 8.97, 20.951], [3.425, 7.427, 24.185], [7.202, 0.426, 22.782], [4.672, 3.934, 22.598], [1.952, 0.427, 22.795], [1.464, 0.051, 14.866], [0.84, 2.176, 23.077], [0.582, 9.372, 20.967], [7.402, 1.434, 19.384], [7.343, 7.994, 18.067], [9.972, 9.173, 24.548], [8.676, 7.423, 24.175], [8.456, 4.261, 20.74], [7.529, 2.174, 24.597], [10.111, 0.661, 20.543], [3.494, 7.18, 20.616], [0.839, 9.176, 23.077], [0.028, 6.237, 19.084], [7.203, 3.927, 22.783], [6.451, 5.484, 20.971], [3.352, 2.492, 20.653], [2.183, 9.565, 17.197], [7.199, 7.425, 22.79], [3.425, 3.926, 24.184], [9.971, 5.674, 24.545], [8.675, 3.924, 24.173], [4.945, 7.132, 19.31], [7.66, 1.698, 14.328], [4.722, 5.678, 24.56], [10.261, 8.153, 18.508], [2.279, 5.677, 24.604], [1.841, 3.874, 20.415], [10.411, 5.191, 17.282], [0.81, 2.239, 21.062], [4.724, 9.179, 24.554], [6.085, 5.674, 23.081], [3.627, 2.995, 12.937], [0.958, 5.635, 12.018], [7.718, 10.347, 13.549], [9.544, 4.971, 15.411], [8.75, 9.421, 18.052], [2.115, 7.114, 19.066], [3.16, 8.629, 14.072], [7.941, 9.822, 15.4], [6.05, 2.799, 14.606], [8.639, 2.913, 12.241], [1.166, 2.474, 14.178], [4.886, 3.83, 17.942], [9.368, 8.492, 15.279], [4.963, 7.159, 13.632], [9.847, 2.872, 15.869], [9.088, 1.969, 18.2], [3.782, 6.003, 17.367], [7.156, 3.626, 19.145], [5.128, 9.913, 16.603], [2.889, 3.808, 15.443], [2.075, 3.692, 18.411], [5.212, 4.626, 14.495], [4.963, 3.872, 20.539], [10.079, 4.432, 13.576]]}, "structure_after_r2SCAN": {"cell_angstrom": [10.5, 10.5, 30.0], "elements": "Si Si O O Si O Si O Si Si O O O O O O Si O O Si O O Si O O O O O Si O O O O Si O O Si Si O O Si O Si Si O O Si Si O O O O O O Si O O O O O O O Si O O Si O Si Si O O Si O O O Hf Hf O Hf Hf O Hf Hf O O O O O O Hf O O O O O O O O O Hf Hf O O O Hf Hf O O O Hf O O O O Hf O Hf O O Hf Hf O Hf Hf Hf Hf O O O O O Hf O Hf O O O O O Hf O O O Hf O Sr Mg Mg Mg O O O Mg Sr Sr O Mg Sr O O Sr O Sr O O O Mg O", "tags": "101011110001111000100001101100000001100111100011101010011100011000010001112212221112122122111221222121121112122221211122121121211122221121211122111111111111111111111111", "positions_angstrom": [[1.791, -0.404, 16.055], [3.743, 7.962, 6.431], [0.834, 7.946, 13.431], [6.683, 7.696, 8.326], [2.12, 8.948, 13.248], [1.033, 7.524, 9.882], [7.163, 8.422, 11.05], [2.764, 5.674, 9.558], [7.82, 4.75, 7.484], [2.595, 2.684, 7.76], [5.491, 1.182, 6.597], [4.145, 4.638, 20.08], [7.266, 5.348, 17.224], [7.011, 8.672, 12.604], [6.418, 9.676, 10.268], [7.615, 5.301, 9.002], [2.109, 6.927, 8.74], [10.08, 1.79, 8.597], [6.343, 6.984, 10.719], [6.416, 6.373, 9.21], [4.412, 10.348, 8.559], [3.906, 3.559, 8.079], [4.159, 0.345, 7.023], [9.723, -0.132, 12.582], [8.88, 6.573, 15.384], [9.396, 4.462, 7.32], [6.389, 2.896, 12.169], [4.656, 1.205, 10.95], [6.806, 7.455, 6.714], [1.114, 6.364, 7.608], [6.284, 1.548, 9.094], [2.072, 2.208, 9.196], [2.573, 7.153, 5.579], [4.028, 4.717, 9.2], [5.128, 5.672, 8.548], [0.109, 3.925, 10.236], [10.089, 8.377, 9.813], [6.64, 1.864, 7.528], [7.368, 5.939, 6.458], [5.173, 1.395, 15.302], [3.941, 4.076, 14.033], [2.185, 1.183, 16.346], [0.36, 0.022, 11.5], [9.496, 8.738, 6.786], [3.752, 9.564, 6.131], [1.523, 3.654, 7.087], [7.172, 3.721, 17.274], [0.55, 2.496, 9.75], [4.522, 3.964, 10.548], [0.493, 5.216, 5.391], [6.167, 7.162, 15.696], [6.892, 3.44, 7.251], [3.235, 5.354, 13.398], [9.544, 8.254, 8.347], [1.056, 6.641, 6.016], [8.755, 8.044, 10.708], [1.807, 9.988, 11.966], [10.503, 9.891, 10.058], [3.296, 7.754, 7.995], [2.926, 1.389, 6.87], [8.011, 1.134, 7.131], [0.49, 1.627, 11.176], [4.923, 2.721, 11.585], [10.473, 7.84, 5.834], [5.292, 7.533, 6.098], [9.605, 1.288, 7.103], [10.063, 10.273, 6.721], [5.405, 0.368, 9.774], [0.107, 3.94, 6.383], [7.954, 8.522, 6.244], [10.096, 2.412, 5.994], [7.588, 6.738, 16.355], [9.094, 9.832, 19.174], [7.385, 0.691, 17.083], [2.655, 3.378, 22.31], [9.374, -0.123, 23.692], [4.768, 0.201, 20.025], [5.373, 6.883, 22.116], [4.128, -0.12, 23.701], [6.789, 1.629, 22.591], [9.358, 5.737, 19.507], [4.126, 1.983, 16.798], [0.786, 2.688, 17.215], [10.625, 3.382, 22.105], [1.384, -0.079, 18.424], [10.624, -0.12, 22.109], [5.424, 1.633, 24.068], [3.89, 8.781, 19.863], [5.374, -0.117, 22.113], [1.541, 5.13, 22.591], [6.52, 1.37, 20.268], [10.857, 3.566, 19.139], [9.271, 1.752, 20.374], [10.622, 6.881, 22.106], [2.654, 6.881, 22.311], [10.676, 9.744, 16.076], [10.672, 1.632, 24.065], [8.232, 8.63, 24.115], [8.231, 5.125, 24.12], [2.199, 8.618, 18.639], [6.788, 8.63, 22.593], [4.721, 0.444, 18.027], [7.871, 3.198, 15.919], [2.981, 1.63, 24.127], [7.45, 6.859, 19.56], [8.864, 1.058, 15.743], [1.646, 5.19, 20.486], [2.982, 8.63, 24.126], [6.897, 8.475, 20.482], [4.126, 6.88, 23.703], [7.903, -0.121, 22.3], [5.374, 3.387, 22.116], [2.654, -0.12, 22.313], [2.101, -0.383, 14.432], [1.541, 1.629, 22.595], [1.255, 8.836, 20.474], [8.054, 1.01, 18.918], [7.94, 7.717, 17.647], [10.673, 8.626, 24.066], [9.377, 6.876, 23.692], [9.133, 3.763, 20.288], [8.23, 1.627, 24.114], [10.758, 0.104, 20.05], [4.084, 6.613, 20.211], [1.54, 8.629, 22.594], [0.685, 5.713, 18.641], [7.904, 3.38, 22.301], [7.119, 4.943, 20.503], [4.003, 1.95, 20.213], [2.825, 9.017, 16.689], [7.9, 6.877, 22.308], [4.126, 3.379, 23.702], [10.672, 5.127, 24.062], [9.377, 3.377, 23.69], [5.564, 6.633, 18.942], [8.009, 1.53, 13.96], [5.423, 5.13, 24.077], [10.979, 7.6, 18.045], [2.98, 5.13, 24.122], [2.481, 3.33, 19.983], [10.916, 4.704, 16.867], [1.485, 1.645, 20.569], [5.425, 8.632, 24.072], [6.786, 5.127, 22.599], [3.853, 2.862, 12.84], [1.196, 5.748, 12.174], [7.964, 10.205, 13.315], [9.763, 4.543, 15.204], [9.592, 8.853, 17.577], [2.781, 6.572, 18.601], [3.535, 8.271, 13.087], [8.34, 9.608, 15.122], [6.442, 2.64, 14.335], [8.872, 3.045, 12.028], [1.625, 2.038, 13.754], [5.581, 3.374, 17.531], [9.848, 8.342, 14.684], [5.314, 6.808, 13.316], [10.448, 2.406, 15.395], [9.739, 1.511, 17.689], [4.446, 5.571, 16.934], [7.898, 3.21, 18.654], [5.823, 9.62, 16.162], [3.198, 3.462, 15.345], [2.71, 3.187, 17.997], [5.467, 4.416, 14.446], [5.614, 3.349, 20.077], [10.29, 4.313, 13.36]]}, "run_times": ["melt and quench of 2 cells with the learned potential PET-MAD, 64 runs (168 atoms): 3,238 to 5,884 s each on 4 vCPUs (AMD EPYC, Intel Xeon).", "r²SCAN relaxation, 128 runs (168 atoms): 125 to 979 s each on 16 vCPUs (AMD EPYC, Intel Xeon).", "HSE06 single point, 4 runs (168 atoms): 448 to 914 s each on 16 vCPUs (AMD EPYC, Intel Xeon)."]}